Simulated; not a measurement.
{"formula": "BaGa2GeSe6", "space_group": "C2/c", "property": "band gap", "method": {"name": "HSE06, without phonons or spin–orbit coupling, but for the values that name the coupling", "program": "dft", "known_error": "In our tests on 150 semiconductors to which it gave 1 to 4 eV, HSE06 missed the measured gap by 0.3 eV on average, and was up to about 1 eV too narrow in ionic ones."}, "notes": ["Coordinates of k are in the reciprocal axes of the conventional cell."], "structure": {"cell": {"a": 12.826, "b": 14.034, "c": 7.192, "beta": 114.23}, "sites": [["Ba", "4e", 0, 0.1571, 0.25], ["Ga", "8f", 0.2408, 0.0817, 0.8518], ["Ge", "4e", 0, 0.699, 0.25], ["Se", "8f", 0.0632, 0.3846, 0.0635], ["Se", "8f", 0.1539, 0.0281, 0.0666], ["Se", "8f", 0.1595, 0.2355, 0.7079]], "relaxed_in": "r²SCAN+rVV10", "starting_structure": "a calculated one from the Alexandria database"}, "values": {"band_gap_eV": 2.28, "gap_type": "direct", "valence_top_at": "zone-boundary point k = (0, 1, 0)", "conduction_bottom_at": "zone-boundary point k = (0, 1, 0)", "least_direct_gap_eV": 2.28, "band_gap_with_spin_orbit_eV": 2.28}, "measured": ["Measured on BaGa2GeSe6 (alloy, R3): band gap 2.22 eV.", "Measured on BaGa2GeSe6 (trigonal, R3): band gap 2.22 eV.", "Measured on BaGa2GeSe6 (R3): band gap 2.81 eV."], "ground_state": {"method": "r²SCAN+rVV10", "program": "dft", "energy_above_hull_meV_per_atom": 98, "band_gap_eV": 1.68, "magnetic_order": "none"}, "notes_on_the_results": {"notes": ["Spin–orbit coupling doesn't change the gap in r²SCAN on this structure, and so is taken not to change HSE06's.", "The remaining notes are on the crystal's structure and ground state.", "The crystal lies 98 meV per atom above another structure of this formula, one from the Materials Project in space group P1."]}, "run_times": {"this_property": ["HSE06 single point with band energies (20 atoms, 18 k-points, bands at 4 k-points): 35 s on 32 vCPUs (Intel Xeon).", "r²SCAN single point (20 atoms, 18 k-points): 20 s on 4 vCPUs (Intel Xeon).", "r²SCAN single point (20 atoms, 80 k-points): 14 s on 16 vCPUs (Intel Xeon).", "r²SCAN single point with band energies, 2 runs (20 atoms, 18 k-points): 20 s (bands at 25 k-points) and 33 s (bands at 60 k-points) on 16 vCPUs (Intel Xeon).", "r²SCAN+SOC single point with band energies (20 atoms, 18 k-points, with a search for the band edges over many further k-points): 32 s on 16 vCPUs (Intel Xeon).", "Together these used 46 vCPU-minutes.", "Of these, the runs added for a study of the band edges with spin–orbit coupling (methods run: r²SCAN, r²SCAN+SOC) used 28 vCPU-minutes.", "A calculation may also rest on runs that weren't added for it."]}}